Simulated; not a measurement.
{"formula": "PaOCl", "space_group": "C2/m", "property": "refractive index and optical absorption", "method": {"name": "r²SCAN+rVV10 by independent particles, moved to HSE06's gap, without excitons, local fields, phonons or spin–orbit coupling", "program": "dft", "known_error": "We have no test on magnets, and in our tests on 54 other crystals with direct gaps over 1.2 eV, it missed the refractive index measured below the gap by 3% on average."}, "notes": ["Spin–orbit coupling, which is left out, splits a partly filled f shell, and may change the gap and this spectrum markedly.", "The onsets share the error of HSE06's gap. We have no test on such magnets, and in our tests on four magnetic dioxides of actinides HSE06 missed the measured gap by 0.3 eV on average.", "The remaining notes are on the crystal's structure and ground state.", "Few compounds of Pa have been made, so a missing competing phase is likelier than usual.", "A partly filled 5f shell has several states in r²SCAN, and a calculation can end in one that is up to 0.1 eV per atom above the lowest, with another gap and another ranking of the magnetic orders.", "r²SCAN puts the filled 5f levels of protactinium too high and the empty ones too low, so the real gap may be much wider than r²SCAN's, as it was by 1.5 to 2 eV in our tests of three dioxides.", "r²SCAN+rVV10 can choose the wrong magnetic order, or give one to a crystal that really has none."], "caution": "Some of these results are doubtful; see the notes after them.", "structure": {"cell": {"a": 6.776, "b": 3.915, "c": 9.63, "beta": 104.22}, "sites": [["Pa", "4i", 0.1212, 0, 0.3549], ["O", "4i", 0.1995, 0, 0.6107], ["Cl", "4i", 0.3861, 0, 0.1535]], "relaxed_in": "r²SCAN+rVV10", "starting_structure": "a calculated one from the Alexandria database"}, "values": {"refractive_index_at_long_wavelengths": 3.34, "electronic_permittivity": 11.2, "refractive_index_at_589_nm": 2.76, "refractive_index_at_589_nm_by_polarisation": {"at 48° from a": 2.45, "at 34° from c": 2.93, "along b": 3.07}, "birefringence_at_long_wavelengths": 0.651, "birefringence_at_589_nm": 0.622, "abbe_number": null, "onset_of_direct_absorption_at_1_per_μm_eV": 1.25, "onset_above_band_gap_eV": 0.05, "onset_of_direct_absorption_at_10_per_μm_eV": 1.25, "direct_absorption_at_589_nm_per_μm": 42, "efficiency_of_an_ideal_solar_cell_0.5_μm_thick_by_direct_absorption_percent": 31.4}, "ground_state": {"method": "r²SCAN+rVV10", "program": "dft", "energy_above_hull_meV_per_atom": 34, "magnetic_order": "antiferromagnetic"}, "notes_on_the_results": {"notes": ["Every transition is moved up by 1.00 eV, which makes the least direct gap 1.25 eV, as in HSE06. The band gap in HSE06 is 1.20 eV, and without phonons nothing is absorbed between the two.", "The transition across r²SCAN+rVV10's least direct gap is weak: its Kane energy 2|p|²/m is 0.04 eV, as a mean over polarisations. No transition at that point up to 3.0 eV higher has a mean Kane energy of 1 eV. But absorption is strong just above that gap, so the transition across the least direct gap doesn't describe the edge.", "Some polarisation reaches 1 per μm at 1.25 eV, and at 1.48 eV all of them do, a spread of 0.23 eV. The first polarisation lies along b and the last at 11° from c, 90° apart.", "Up to 8 eV, the mean ε₂, smoothed by 0.1 eV, has peaks of 17 at 1.7 eV and 1.5 at 5.4 eV.", "Light of 589 nm lies above the direct gap, so the index there is the real part of a complex one, which we haven't tested and which can change fast with the wavelength. The mean index doesn't rise from 656 nm to 486, where it is 3.33 and 2.09, so it has no Abbe number.", "Sunlight (AM1.5G) offers 40.1 mA/cm² above the band gap of 1.20 eV, of which a film 500 nm thick on a mirror, with no reflection at its front, absorbs 37.8. With only the radiative loss of a perfect absorber with that gap, a film's efficiency would be 31.4%. That is as uncertain as the absorption near the edge.", "The shift exceeds the gap that it corrects, so the strength of the absorption near the edge is uncertain. Where that absorption is strong, the index is uncertain too, even at long wavelengths. In a magnet one shift for all transitions is crude, and those within an ion's own shell, which colour many such crystals, are missing. Its magnetic order, with its orbitals, has less symmetry than the given structure, and so adds to any difference between polarisations. Domains, or warmth, would average that part out. Local fields would lower the index and the absorption most for light polarised perpendicular to its layers. In our tests on four layered semiconductors, that index less the one within the layers was 0.2 to 0.6 too high, so a large birefringence may be half the real one, and a small one many times too small or of the wrong sign. With Pa, spin–orbit coupling could lower the edge by anything from almost nothing to about 1.2 eV, and no value from this spectrum is corrected for that. If p, d or f levels of Pa form a band edge, spin–orbit coupling mixes them, which can brighten a weak or forbidden transition, though not one that parity forbids, and can shrink the spread between polarisations. r²SCAN+rVV10 misplaces the f levels of Pa, so the transitions from or to them are unreliable.", "The remaining notes are on the crystal's structure and ground state.", "The crystal's relaxation moved far from the starting structure.", "The ground state's moments on protactinium are the spins alone, without the orbital moments that spin–orbit coupling brings. The real moments on protactinium, and their order, may be quite different, or they may vanish.", "In its magnetic order, a distortion shifts atoms by up to 0.04 Å, which is averaged out in the structure that is given."]}, "run_times": {"this_property": ["HSE06 single point with band energies, 2 runs (24 atoms, 18 k-points, bands at 9 k-points, spin-polarised): 67 min to 1.8 h each on 16 vCPUs (Intel Xeon).", "PBEsol+U single point, 2 runs (24 atoms, 8 k-points, spin-polarised): 80 s to 7.2 min each on 4 vCPUs (Intel Xeon).", "PBEsol+U search for the lowest filling of the orbitals (24 atoms, 8 k-points, spin-polarised, light settings): 17 min on 4 vCPUs (Intel Xeon).", "r²SCAN+rVV10 single point with independent-particle optics, 2 runs (24 atoms, 216 k-points, spin-polarised): 5.0 min (1 k-point for the optics, 126 empty bands) and 87 min (191 empty bands, k·p interpolation between the k-points) on 16 vCPUs (Intel Xeon).", "Together these used 73 vCPU-hours."]}}